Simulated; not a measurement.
{"formula": "CoCO3", "space_group": "R-3c", "property": "the elastic constants, and the bulk, shear and Young's moduli", "method": {"name": "small strains, starting from the crystal as relaxed in revPBE", "program": "our DFT code", "run_in": "revPBE", "as_run": ["Our DFT code strained the relaxed crystal, in revPBE."], "by_quantity": ["bulk modulus: revPBE, Hill's mean"], "in_general": "The cell is strained slightly along each independent direction, its atoms are relaxed, and the elastic constants are read from the stresses, in the ground state's own method and magnetic order. The moduli are Hill's means for a dense polycrystal at 0 K. They say how a perfect crystal gives at first, and nothing of when it yields or breaks. Our DFT code, VASP or ABINIT gives the forces and stresses, and our own scripts fit the constants to them. Outside our DFT code they also relax the atoms, and they correct VASP's stress for its cutoff."}, "notes": ["Our DFT code strained the relaxed crystal, in revPBE."], "structure": {"cell": {"a": 4.73, "c": 15.318}, "sites": [["Co", "6b", 0, 0, 0], ["C", "6a", 0, 0, 0.25], ["O", "18e", 0.2747, 0, 0.25]], "relaxed_in": "revPBE", "starting_structure": "a measured one from the Crystallography Open Database"}, "values": {"bulk_modulus_in_GPa": 102, "shear_modulus_in_GPa": 45, "Young's_modulus_in_GPa": 118}, "notes_on_the_results": {"notes": ["Elastic constants in GPa (atoms relaxed under strains of about 1%, x along a and y in the plane of a and b): C₁₁ = 199, C₁₂ = 94.9, C₁₃ = 58.9, C₃₃ = 131, C₄₄ = 36.6, C₁₄ = 4.6.", "A polycrystal, by Hill's mean: bulk modulus 102 GPa, shear modulus 45.0 GPa, Young's modulus 118 GPa, Poisson's ratio 0.31."]}, "run_times": {"this_calculation": ["Our DFT code, revPBE relaxation in a fixed cell for the elastic constants, 5 runs (10 atoms, 675 k-points, spin-polarised): from 27 s (3 steps) to 2.1 min (5 steps) on 16 vCPUs, summing to 5.6 min."]}}